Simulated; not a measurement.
{"material": "amorphous HfO₂", "defect": "P in place of O", "method": "These results are calculated by density functional theory, in the hybrid HSE06 unless a key names another functional. The film is modelled by 6 periodic cells, with no surface, which were chosen from 12 for a low energy and a wide gap. First the learned potential PET-MAD-S 1.6 quenched them from the melt at about 70 K/ps, with springs to keep hot anions from pairing. r²SCAN then aged each by keeping whichever of over 100 local disturbances lowered it, and r²SCAN+rVV10 relaxed it to zero stress. Plain r²SCAN then relaxed its atoms once more. Each site is a random O atom of a cell. The film only relaxes about the defect, and isn't melted or annealed with it, so an impurity that was there during growth may be bonded otherwise. Our plane-wave PAW DFT code relaxed each charge at fixed volume and spin, first in r²SCAN (500 eV) from distorted starts and from the neighbouring charges' structures, and then in HSE06 (450 eV) from the best of those, at Γ. Spin–orbit coupling and zero-point motion are left out. Charged cells have Kumagai and Oba's correction, and vertical levels that of Gake et al., both in our own code, with the film's dielectric constants from perturbation theory in r²SCAN, at Γ in one to three of its cells.", "known_error": "In our tests, mostly on vacancies, H and main-group guests in oxides and nitrides, a site's thermodynamic level in HSE06 moved by 0.05 eV in VASP at the same structures (root mean square), by 0.2 in a cell four times as large, and by 0.2 with 60% more starts, which moved a mean of six sites by 0.1. Most hardly moved, and a few by 1 eV or more. Those starts moved HSE06's vertical levels by 0.4 eV, and formation energies in both HSE06 and r²SCAN by 0.2, apart from two sites in Si₃N₄. Where we compared them, HSE06's gaps of such cells lay from about 1.5 eV under measured ones (SiO₂ and AlN) to about 1 over (Nb₂O₅), so whether a level near an edge is in a real film's gap isn't settled.", "check_against_measurements": "In HSE06, eleven vertical levels in amorphous oxides were 0.9 eV from measured absorption, photoemission and detrapping energies (root mean square), which misses our bar of 0.6, though an absorption also has the attraction that these leave out. The error in a change was 1.2 eV, against 2.1 for predicting none. HSE06's thermodynamic levels in two silicate glasses failed against redox potentials in melts: under 80% of pairs were in order, and changes were worse than predicting none. A melt compensates each charge and these cells don't, and the errors follow the defect's charge, by about 1 eV for each unit.", "definitions": "A level is the Fermi level at which two relaxed charges are equal in energy, whatever barrier lies between them. A vertical level keeps the atoms of its first charge, and has no attraction between electron and hole. Each method's edges are its own highest filled and lowest empty levels of the same cell with nothing added. They can be tail states, and they and the film's own traps can lie on the miscoordinated atoms that a fast quench leaves. U is the level at which a charge gains an electron less that at which it loses one. It is given only at sites where every carrier is on or beside the defect, so its mean needn't be the difference of the mean levels. A carrier counts as spread if under about half of it lies in a sphere of 15 atoms' volume. So small a cell can't hold a shallow, hydrogen-like state. A state with no unpaired electron is spin-restricted. Each method has its own state of each charge, which is the lowest that it found, except that one with a spread carrier has to be 0.7 eV lower to count, and one with a carrier trapped elsewhere 0.5 eV. Charges that weren't tried can be lower, as the film itself can trap further carriers. A bond is any contact within 0.45 Å of the covalent radii's sum that no third atom bridges at over 80°. Formation energies have the Fermi level at the method's own valence edge, and exchange atoms with black P and O₂ molecules. They leave out what the glass itself gained, where undoing the defect shows a gain. An atom's spin or share is that in its Voronoi cell.", "charges_tried": ["+1", "0", "−1"], "site": "2 of 6", "place_angstrom": [10.89, 7.74, 1.1], "bonds_of_the_O_that_was_there_in_r2scan": "Hf at 2.07, Hf at 2.22, Hf at 2.27, Hf at 2.27 Å", "the_host_cells_atoms_by_number_of_bonds_in_r2scan": {"Hf": {"6": 9, "7": 20, "8": 6, "9": 1}, "O": {"2": 1, "3": 37, "4": 32, "5": 2}}, "structure_before_relaxing_made_from_the_r2scan_host": {"lattice_angstrom": [[10.716, 0.198, -0.135], [0.195, 10.856, 0.181], [-0.131, 0.181, 10.721]], "positions_angstrom": {"Hf1": [1.67, 3.96, 5.41], "Hf2": [6.84, 9.04, 3.73], "Hf3": [1.4, 0.49, 5.13], "Hf4": [10.37, 1.7, 2.47], "Hf5": [6.75, 5.89, 2.44], "Hf6": [5.94, 1.47, 8.75], "Hf7": [9.3, 11.17, 10.78], "Hf8": [10.06, 5.91, 7.61], "Hf9": [9.34, 3.9, 4.69], "Hf10": [2.89, 4.46, 9.14], "Hf11": [5.9, 4.32, 7.35], "Hf12": [5.94, 4.17, 10.67], "Hf13": [2.96, 1.64, 7.52], "Hf14": [10.06, 9.2, 4.92], "Hf15": [5.26, 6.97, 9.06], "Hf16": [3.14, 9.58, 9.57], "Hf17": [7.66, 6.71, 5.67], "Hf18": [6.6, 9.41, 0.5], "Hf19": [2.44, 4.19, 1.81], "Hf20": [4.82, 9.37, 6.46], "Hf21": [9.97, 4.2, 0.06], "Hf22": [1.61, 8.99, 2.24], "Hf23": [10.19, 6.52, 2.88], "Hf24": [7.77, 9.19, 8.01], "Hf25": [6.88, 1.93, 2.2], "Hf26": [0.23, 10.12, 8.13], "Hf27": [4.4, 6.13, 4.87], "Hf28": [4.11, 7.13, 1.28], "Hf29": [2.0, 7.46, 6.84], "Hf30": [1.72, 1.21, 0.14], "Hf31": [8.98, 7.84, 10.76], "Hf32": [9.47, 2.66, 7.6], "Hf33": [4.57, 2.64, 4.63], "Hf34": [1.31, 6.86, 10.36], "Hf35": [4.22, 10.75, 2.73], "Hf36": [7.54, 0.67, 5.51], "O37": [5.91, 6.32, 6.53], "O38": [1.08, 9.46, 6.24], "O39": [8.3, 10.36, 4.19], "O40": [1.42, 5.94, 8.25], "O41": [3.9, 3.96, 0.49], "O42": [8.36, 4.91, 6.44], "O43": [4.77, 8.72, 10.52], "O44": [1.63, 2.27, 1.87], "O45": [2.92, 12.92, 5.52], "O46": [9.86, 4.17, 8.78], "O47": [5.77, 6.01, 0.48], "O48": [3.08, 4.05, 3.8], "O49": [10.38, 2.18, 0.23], "O50": [2.34, 2.45, 9.4], "O51": [8.77, 2.79, 3.06], "O52": [10.02, 6.48, 9.68], "O53": [5.26, 10.09, 4.49], "O54": [4.22, 5.5, 7.98], "O55": [8.57, 6.46, 1.55], "O56": [6.48, 1.84, 4.32], "O57": [3.57, 8.38, 7.98], "O58": [6.67, 10.97, 7.29], "O59": [7.33, 10.84, 9.79], "O60": [0.13, 5.08, 4.43], "O61": [7.0, 8.8, 5.87], "O62": [0.42, 2.4, 4.34], "O63": [8.83, 2.14, 5.75], "O64": [1.35, 4.74, 10.56], "O65": [10.68, 10.97, 4.02], "O66": [6.36, 8.0, 1.96], "O67": [7.37, 2.75, 7.96], "O68": [8.59, 9.35, 1.06], "O69": [3.64, 8.67, 2.54], "O70": [2.53, 3.62, 7.25], "O71": [4.54, 1.8, 2.78], "O72": [8.55, 0.98, 1.52], "O73": [10.65, 4.05, 6.44], "O74": [2.51, 5.83, 5.66], "O75": [3.22, 0.0, 0.67], "O76": [6.55, 5.36, 8.98], "O77": [4.63, 5.95, 2.85], "O78": [8.79, 7.82, 4.11], "O79": [1.26, 8.44, 8.75], "O80": [4.18, 0.38, 8.78], "O81": [0.54, 10.55, 1.32], "O82": [3.32, 10.74, 6.54], "O83": [2.19, -0.24, 3.37], "O84": [8.21, 5.38, 3.88], "O85": [5.37, 4.34, 5.25], "O86": [2.31, 6.24, 1.68], "O87": [6.34, 3.89, 2.11], "O88": [6.27, 7.04, 4.18], "O89": [4.9, 2.24, 6.76], "O90": [5.87, 8.63, 8.04], "O91": [10.81, 4.87, 1.8], "O92": [6.27, 1.91, 0.17], "O93": [0.72, 1.14, 7.0], "O94": [8.09, 4.01, 0.23], "O95": [6.27, 10.57, 2.16], "O96": [10.72, 7.36, 6.23], "O97": [2.37, 8.43, 0.4], "O98": [3.75, 7.97, 5.53], "O99": [9.25, 10.14, 6.7], "O100": [8.51, 7.34, 7.49], "O101": [0.61, 8.02, 3.7], "O102": [9.55, 9.42, 9.36], "O103": [4.92, 3.32, 8.99], "O104": [7.22, 8.08, 9.89], "O105": [3.35, 6.57, 10.04], "O106": [1.63, 10.9, 9.43], "O107": [9.58, 1.03, 8.72], "P108": [10.89, 7.74, 1.1]}}, "gap_in_hse06_ev": 5.43, "gap_in_r2scan_ev": 4.33, "levels": [{"charges": "+1/0", "above_valence_edge_in_hse06_ev": 4.42, "below_conduction_edge_in_hse06_ev": 1.01, "above_valence_edge_in_r2scan_ev": 3.58}, {"charges": "0/−1", "above_valence_edge_in_hse06_ev": 3.27, "below_conduction_edge_in_hse06_ev": 2.17, "above_valence_edge_in_r2scan_ev": 2.46}, {"charges": "+1/−1", "above_valence_edge_in_hse06_ev": 3.84, "below_conduction_edge_in_hse06_ev": 1.59, "above_valence_edge_in_r2scan_ev": 3.02}], "vertical_levels": [{"from_charge": "0", "to_charge": "+1", "above_valence_edge_in_hse06_ev": 3.18, "below_conduction_edge_in_hse06_ev": 2.26}, {"from_charge": "0", "to_charge": "−1", "above_valence_edge_in_hse06_ev": 5.08, "below_conduction_edge_in_hse06_ev": 0.35}, {"from_charge": "−1", "to_charge": "0", "above_valence_edge_in_hse06_ev": 1.61, "below_conduction_edge_in_hse06_ev": 3.82}], "u_by_charge_in_hse06_ev": {"0": -1.15}, "states_in_hse06": [{"charge": "+1", "unpaired_electrons": 0, "carriers": "on or beside the defect", "lowest_of_the_charges_tried_at_fermi_levels": "below 3.84 eV", "formation_energy_in_r2scan_ev": 4.33, "correction_included_in_hse06_ev": 0.16, "bonds_of_the_added_P": "O at 1.68, Hf at 2.60, Hf at 2.65, Hf at 2.73, Hf at 2.79 Å", "new_bonds_between_anions": ["O86–P108 at 1.68 Å"], "unpaired_electrons_tried_in_either_method": [0, 2], "starts": {"HSE06": 1, "r²SCAN": 17}, "largest_force_ev_per_angstrom": 0.021, "relaxed_positions_of_atoms_that_moved_over_0.15_angstrom": {"Hf1": [1.59, 3.79, 5.47], "Hf2": [6.61, 9.24, 3.79], "Hf3": [1.53, 0.38, 5.0], "Hf4": [10.57, 1.93, 2.37], "Hf5": [6.75, 5.93, 2.72], "Hf6": [6.08, 1.52, 9.0], "Hf7": [9.27, 10.75, 10.8], "Hf9": [9.13, 3.88, 4.82], "Hf10": [3.12, 4.32, 9.12], "Hf11": [6.11, 4.27, 7.44], "Hf12": [6.12, 4.21, 10.8], "Hf13": [2.7, 1.44, 7.61], "Hf14": [9.82, 9.62, 4.7], "Hf15": [5.15, 7.04, 8.79], "Hf16": [3.6, 9.64, 9.45], "Hf17": [7.47, 6.87, 5.8], "Hf18": [6.64, 9.17, 0.59], "Hf19": [2.87, 3.55, 2.04], "Hf20": [4.63, 9.12, 6.33], "Hf21": [10.53, 4.25, 0.09], "Hf22": [1.65, 8.81, 2.08], "Hf23": [9.98, 6.68, 3.55], "Hf24": [7.62, 9.25, 8.06], "Hf25": [7.17, 1.85, 2.26], "Hf26": [0.12, 10.1, 7.97], "Hf27": [4.11, 6.02, 4.72], "Hf28": [4.07, 6.8, 1.17], "Hf29": [1.7, 7.44, 6.57], "Hf30": [1.6, 0.87, -0.09], "Hf31": [8.2, 6.71, 10.68], "Hf32": [9.47, 2.6, 7.8], "Hf33": [4.72, 2.74, 4.8], "Hf34": [1.32, 6.91, 9.81], "Hf35": [4.05, 11.03, 2.55], "Hf36": [7.3, 0.78, 5.69], "O37": [5.82, 7.08, 6.89], "O38": [0.88, 9.44, 6.02], "O39": [8.06, 10.67, 4.1], "O40": [1.27, 5.9, 7.94], "O41": [4.15, 3.96, 0.52], "O42": [8.05, 5.01, 6.64], "O43": [4.79, 8.44, 10.61], "O44": [2.21, 1.56, 1.73], "O45": [3.17, 12.74, 5.64], "O47": [6.18, 6.05, 0.7], "O48": [3.21, 4.05, 4.04], "O49": [10.65, 2.21, 0.25], "O51": [8.91, 2.82, 3.11], "O52": [9.9, 6.57, 9.58], "O53": [4.93, 10.15, 4.4], "O54": [4.35, 5.33, 7.8], "O55": [8.65, 6.48, 1.96], "O57": [3.34, 8.09, 7.98], "O58": [7.17, 11.23, 7.77], "O59": [7.23, 10.85, 10.19], "O60": [-0.02, 4.71, 4.25], "O61": [6.74, 9.35, 5.99], "O62": [0.82, 2.25, 4.31], "O63": [8.66, 2.2, 5.94], "O64": [1.46, 4.8, 10.21], "O65": [10.69, 11.18, 3.88], "O66": [6.41, 8.0, 2.19], "O67": [7.54, 2.89, 8.4], "O68": [8.62, 8.85, 0.82], "O69": [3.5, 8.22, 2.42], "O70": [2.55, 3.47, 7.26], "O71": [4.37, 2.07, 2.82], "O72": [8.78, 0.91, 1.48], "O73": [10.47, 4.01, 6.41], "O74": [2.25, 5.73, 5.51], "O75": [3.31, -0.32, 0.46], "O76": [6.59, 5.49, 9.1], "O77": [4.69, 5.73, 2.8], "O78": [8.45, 8.09, 4.32], "O79": [0.77, 8.25, 8.32], "O80": [4.25, 0.64, 8.78], "O81": [0.58, 10.22, 1.02], "O82": [3.26, 10.53, 6.67], "O83": [2.21, -0.53, 3.29], "O84": [8.13, 5.53, 4.22], "O85": [5.43, 4.6, 5.4], "O86": [2.38, 5.68, 1.85], "O87": [6.66, 3.89, 2.16], "O88": [5.97, 7.17, 4.4], "O89": [5.57, 2.3, 6.64], "O90": [5.42, 9.22, 8.27], "O91": [11.53, 3.78, 1.87], "O92": [6.52, 2.04, 0.31], "O94": [8.47, 4.53, 0.2], "O96": [10.48, 7.01, 5.75], "O97": [2.34, 8.25, 0.06], "O98": [3.41, 7.85, 5.39], "O99": [9.17, 10.31, 6.53], "O100": [8.53, 7.52, 7.37], "O101": [0.27, 8.29, 3.56], "O102": [9.34, 9.57, 9.07], "O103": [5.07, 3.34, 9.07], "O104": [7.04, 8.01, 9.64], "O105": [3.46, 6.31, 9.93], "O106": [1.89, 10.71, 9.07], "O107": [9.93, 1.02, 8.94], "P108": [11.53, 6.44, 1.48]}}, {"charge": "0", "unpaired_electrons": 1, "carriers": "on or beside the defect", "formation_energy_in_r2scan_ev": 7.91, "bonds_of_the_added_P": "O at 1.80, Hf at 2.60, Hf at 2.62, Hf at 2.64, Hf at 2.83, Hf at 2.94 Å", "new_bonds_between_anions": ["O86–P108 at 1.80 Å"], "atoms_with_most_spin": [{"atom": "P108", "spin": 0.28}, {"atom": "Hf31", "spin": 0.21, "from_the_added_atom_angstrom": 2.9, "bonds": "O at 2.01, O at 2.01, O at 2.07, O at 2.08, O at 2.22, P at 2.94 Å"}, {"atom": "O86", "spin": 0.12, "from_the_added_atom_angstrom": 1.8, "bonds": "P at 1.80, Hf at 2.11, Hf at 2.13 Å"}], "other_minima": [{"uncorrected_energy_over_this_in_hse06_ev": 0.14, "unpaired_electrons": 1}], "unpaired_electrons_tried_in_either_method": [1], "starts": {"HSE06": 2, "r²SCAN": 14}, "largest_force_ev_per_angstrom": 0.033, "relaxed_positions_of_atoms_that_moved_over_0.15_angstrom": {"Hf1": [1.58, 3.81, 5.45], "Hf2": [6.61, 9.26, 3.81], "Hf3": [1.52, 0.39, 5.0], "Hf4": [10.56, 1.96, 2.37], "Hf5": [6.71, 5.97, 2.7], "Hf6": [6.08, 1.54, 9.02], "Hf7": [9.28, 10.86, 10.82], "Hf9": [9.1, 3.9, 4.81], "Hf10": [3.11, 4.33, 9.09], "Hf11": [6.08, 4.26, 7.43], "Hf12": [6.1, 4.31, 10.78], "Hf13": [2.72, 1.44, 7.6], "Hf14": [9.81, 9.65, 4.74], "Hf15": [5.19, 7.02, 8.85], "Hf16": [3.6, 9.65, 9.45], "Hf17": [7.48, 6.88, 5.81], "Hf18": [6.64, 9.18, 0.61], "Hf19": [2.85, 3.61, 2.02], "Hf20": [4.65, 9.12, 6.37], "Hf21": [10.52, 4.28, 0.05], "Hf22": [1.61, 8.81, 2.07], "Hf23": [10.0, 6.72, 3.55], "Hf24": [7.66, 9.26, 8.11], "Hf25": [7.14, 1.9, 2.25], "Hf26": [0.13, 10.11, 8.0], "Hf27": [4.13, 6.02, 4.8], "Hf28": [4.03, 6.83, 1.2], "Hf29": [1.71, 7.46, 6.56], "Hf30": [1.62, 0.9, -0.07], "Hf31": [8.69, 7.1, 10.87], "Hf32": [9.45, 2.6, 7.77], "Hf33": [4.71, 2.72, 4.78], "Hf34": [1.37, 6.92, 9.79], "Hf35": [4.05, 11.03, 2.55], "Hf36": [7.25, 0.79, 5.71], "O37": [5.82, 7.09, 6.9], "O38": [0.89, 9.46, 6.03], "O39": [8.06, 10.68, 4.14], "O40": [1.32, 5.9, 7.91], "O41": [4.15, 3.92, 0.5], "O42": [8.06, 5.02, 6.66], "O43": [4.8, 8.47, 10.61], "O44": [2.19, 1.59, 1.74], "O45": [3.18, 12.71, 5.63], "O47": [5.96, 6.05, 0.73], "O48": [3.21, 4.04, 4.04], "O49": [10.62, 2.2, 0.24], "O51": [8.9, 2.86, 3.1], "O52": [10.04, 6.6, 9.45], "O53": [4.93, 10.17, 4.42], "O54": [4.31, 5.36, 7.74], "O55": [8.58, 6.6, 2.11], "O56": [6.49, 1.97, 4.21], "O57": [3.38, 8.11, 7.99], "O58": [7.23, 11.25, 7.82], "O59": [7.24, 10.87, 10.22], "O60": [-0.05, 4.73, 4.24], "O61": [6.74, 9.4, 6.03], "O62": [0.83, 2.27, 4.3], "O63": [8.64, 2.2, 5.92], "O64": [1.46, 4.79, 10.19], "O65": [10.67, 11.22, 3.91], "O66": [6.39, 8.04, 2.2], "O67": [7.52, 2.9, 8.38], "O68": [8.65, 8.98, 0.95], "O69": [3.49, 8.33, 2.4], "O70": [2.55, 3.47, 7.22], "O71": [4.4, 2.07, 2.8], "O72": [8.77, 0.96, 1.52], "O73": [10.46, 4.01, 6.4], "O74": [2.23, 5.75, 5.47], "O75": [3.33, -0.25, 0.45], "O78": [8.46, 8.12, 4.38], "O79": [0.83, 8.28, 8.31], "O80": [4.26, 0.64, 8.77], "O81": [0.59, 10.28, 1.03], "O82": [3.28, 10.52, 6.7], "O83": [2.19, -0.49, 3.3], "O84": [8.07, 5.53, 4.25], "O85": [5.45, 4.57, 5.39], "O86": [2.38, 5.67, 1.81], "O87": [6.67, 3.94, 2.13], "O88": [5.98, 7.21, 4.43], "O89": [5.58, 2.24, 6.61], "O90": [5.5, 9.2, 8.33], "O91": [11.49, 3.8, 1.85], "O92": [6.56, 2.12, 0.29], "O94": [8.57, 4.86, 0.22], "O96": [10.5, 7.02, 5.77], "O97": [2.37, 8.29, 0.05], "O98": [3.43, 7.86, 5.41], "O99": [9.17, 10.3, 6.59], "O100": [8.53, 7.54, 7.38], "O101": [0.28, 8.33, 3.61], "O102": [9.38, 9.54, 9.16], "O104": [7.18, 7.99, 9.77], "O105": [3.47, 6.32, 9.92], "O106": [1.89, 10.73, 9.09], "O107": [9.88, 1.03, 8.91], "P108": [11.46, 6.57, 1.41]}}, {"charge": "−1", "unpaired_electrons": 0, "lowest_of_the_charges_tried_at_fermi_levels": "above 3.84 eV", "formation_energy_in_r2scan_ev": 10.37, "correction_included_in_hse06_ev": 0.01, "bonds_of_the_added_P": "Hf at 2.37, Hf at 2.45, Hf at 2.57, Hf at 2.58, Hf at 2.75 Å", "unpaired_electrons_tried_in_either_method": [0], "starts": {"HSE06": 1, "r²SCAN": 12}, "largest_force_ev_per_angstrom": 0.047, "relaxed_positions_of_atoms_that_moved_over_0.15_angstrom": {"Hf4": [10.52, 1.73, 2.44], "Hf7": [9.61, 10.74, 10.95], "Hf13": [3.1, 1.74, 7.5], "Hf18": [6.48, 9.52, 0.42], "Hf22": [1.81, 9.13, 2.54], "Hf23": [10.04, 6.39, 2.93], "Hf25": [7.12, 1.99, 2.04], "Hf31": [8.74, 7.64, 10.63], "Hf32": [9.52, 2.52, 7.69], "Hf35": [4.35, 10.85, 2.75], "O44": [1.77, 2.29, 1.98], "O49": [10.59, 2.35, 0.31], "O53": [5.41, 10.16, 4.52], "O55": [8.53, 6.13, 1.39], "O56": [6.55, 1.88, 4.19], "O58": [6.58, 10.94, 7.15], "O59": [7.19, 10.69, 9.6], "O68": [8.35, 9.27, 0.94], "O69": [3.8, 8.73, 2.61], "O72": [8.76, 0.89, 1.44], "O81": [0.78, 10.76, 1.53], "O83": [2.39, -0.16, 3.55], "O90": [5.81, 8.57, 7.92], "O94": [8.04, 3.58, 0.37], "O97": [2.47, 8.45, 0.51], "O101": [0.83, 8.02, 3.95], "O102": [9.42, 9.29, 9.25], "O104": [7.04, 8.08, 9.8], "O106": [1.47, 10.84, 9.65], "O107": [9.54, 0.94, 8.91], "P108": [10.72, 8.18, 1.2]}}]}